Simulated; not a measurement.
{"material": "V on F-terminated diamond(110)", "family": "contacts to diamond", "design": {"semiconductor": "diamond", "face": "(110)", "contact": "V", "termination": "F"}, "name": "V on F-terminated diamond(110)", "semiconductor": "diamond", "semiconductor_face": "(110)", "contact": "V", "contact_structure": "bcc", "contact_space_group": "Im-3m", "spin": "none, so any magnetic order is left out", "terminating_element": "F", "segregated_element": null, "method": "Periodic cells of alternating semiconductor and contact, each with two interfaces and its own orientation of the contact, which takes the strain. The learned potential PET-MAD chose each cell's endings and arrangement. Our DFT code then relaxed all but the semiconductor's middle in r²SCAN (PAW, 480 eV). A barrier joins r²SCAN's Fermi level to the bulk's HSE06 band edges through the electrostatic potential in that middle, with spin–orbit coupling in the valence edge. It and the interface energy are means of the cell's two interfaces. The interface energy is against the bulk semiconductor and the strained contact, whose strain energy is the learned potential's, at the chemical potentials given, which are in the middle of any range that is left free, and against the pure element for any added atoms. That with no reservoir has each cell at the potentials that favour it least, of those that the two crystals allow. A relaxation has settled once its forces are under 0.12 eV/Å and the next step promises under 0.03 eV, or once they are under 0.35 eV/Å and two steps have gained under 0.03 eV.", "check_against_measurements": {"summary": "This method failed its comparison with measurements on such contacts. Against published hole barriers of 38 contacts on bare or terminated diamond, it was 0.62 eV off (root mean square), and 0.31 eV too high on average. The difference between two contacts or terminations was 0.66 eV off, which ties with the 0.67 eV of predicting none. Compounds and interface energies are unchecked. That comparison came before terminated faces were made to keep their order, and a rerun of most of those cases was no better. The calculated gap is 5.30 eV, against a measured 5.47 (as quoted by Baumann and Nemanich, Journal of Applied Physics 83, 2072, 1998). So these values are this method's, and aren't known to be a real contact's.", "properties": {}}, "notes": ["the interface energy includes the added atoms' binding, against their own gas or crystal, so it can be negative", "every interface is clean and at 0 K; the search lets the outer 3 to 4 Å of each crystal mix, which for a reactive metal can take up most or all of the contact, as that may be only 11 Å thick", "the search is short and can miss the lowest arrangement, and the barriers have no image lowering or band bending", "the k-mesh is shifted to leave out the zone's centre, so states at a band's very edge aren't sampled; a negative barrier means that the Fermi level lies in the band, and its size is rough", "VASP supplied the band edges' small steps from the k-mesh to the true extrema, and the spin–orbit shift", "each face has one terminating atom for each of its outer atoms, and the search favoured arrangements that keep that layer on it under the contact"], "caution": "Some of these results are doubtful; see the notes after them.", "electron_barrier_eV": 1.32, "hole_barrier_eV": 3.98, "hse06_band_gap_eV": 5.3, "interface_energy_J_per_m2": -2.04, "interface_energy_with_no_reservoir_J_per_m2": -2.04, "values_are": "means over the cells", "cells_without_a_result": 0, "barrier_standard_error_eV": 0.13, "barrier_standard_error_is": "from these cells' scatter", "chemical_potentials_against_the_elements_eV": {"C": 0.0, "V": 0.0}, "cells": [{"contact_face": "(110)", "contact_strains_percent": [3.4, 3.4], "area_angstrom2": 26.9, "formula": "C78F12V28", "electron_barrier_eV": 1.05, "hole_barrier_eV": 4.25, "interface_energy_J_per_m2": -2.08, "k_mesh": [6, 4, 1], "largest_force_eV_per_angstrom": 0.564, "relaxation_settled": false, "thickest_mixed_layer_angstrom": 0.0, "contact_atoms": 28, "contact_atoms_over_3.6_angstrom_from_the_semiconductors": 28, "structure_from_the_learned_potential": {"lattice_angstrom": [[2.518, 3.561, 0.0], [-5.035, 3.561, 0.0], [-2.548, -0.752, 34.075]], "species": ["V", "V", "V", "V", "V", "V", "V", "V", "F", "F", "F", "F", "F", "F", "C", "C", "C", "C", "C", "C", "C", "C", "C", "C", "C", "C", "C", "C", "C", "C", "C", "C", "C", "C", "C", "C", "C", "C", "C", "C", "C", "C", "C", "C", "C", "C", "C", "C", "C", "C", "C", "C", "C", "C", "C", "C", "C", "C", "C", "C", "C", "C", "C", "C", "C", "C", "C", "C", "C", "C", "C", "C", "C", "C", "C", "C", "C", "C", "C", "C", "C", "C", "C", "C", "C", "C", "C", "C", "C", "C", "C", "C", "F", "F", "F", "F", "F", "F", "V", "V", "V", "V", "V", "V", "V", "V", "V", "V", "V", "V", "V", "V", "V", "V", "V", "V", "V", "V"], "cartesian_positions_angstrom": [[-2.538, 5.934, -12.298], [-0.016, 4.14, -12.284], [-2.529, 3.254, -12.291], [-0.025, 1.478, -12.267], [-1.272, 5.047, -10.474], [-3.787, 4.15, -10.448], [1.24, 3.244, -10.393], [-1.286, 2.357, -10.368], [-1.261, 1.381, -8.196], [-1.265, 4.937, -8.195], [-3.778, 4.934, -8.184], [-0.002, 3.225, -8.086], [-2.528, 6.785, -8.081], [-2.515, 3.221, -8.079], [-1.262, 5.384, -6.868], [-1.26, 1.826, -6.86], [1.254, 1.819, -6.858], [-2.522, 6.206, -6.836], [-2.521, 2.647, -6.834], [-0.002, 2.646, -6.838], [1.258, 4.434, -5.67], [-3.773, 4.435, -5.664], [-1.26, 4.434, -5.676], [0.001, 0.017, -5.652], [-2.517, 3.576, -5.65], [-0.0, 3.578, -5.657], [-3.776, 5.349, -4.403], [-1.257, 5.346, -4.408], [-1.259, 1.785, -4.404], [-2.516, 6.23, -4.397], [-0.001, 2.669, -4.401], [-2.515, 2.668, -4.403], [-2.518, 3.561, -3.147], [-1.259, 4.451, -3.147], [-2.518, 7.121, -3.147], [-3.777, 4.451, -3.147], [0.0, 3.561, -3.147], [-1.259, 0.89, -3.147], [-1.259, 5.341, -1.888], [-2.518, 2.67, -1.888], [-3.777, 5.341, -1.888], [-2.518, 6.231, -1.888], [-1.259, 1.78, -1.888], [0.0, 2.67, -1.888], [-2.518, 3.561, -0.629], [-1.259, 4.451, -0.629], [-2.518, 7.121, -0.629], [-3.777, 4.451, -0.629], [0.0, 3.561, -0.629], [1.259, 4.451, -0.629], [-1.259, 5.341, 0.629], [-2.518, 2.67, 0.629], [-3.777, 5.341, 0.629], [-2.518, 6.231, 0.629], [-1.259, 1.78, 0.629], [0.0, 2.67, 0.629], [-2.518, 3.561, 1.888], [-1.259, 4.451, 1.888], [-2.518, 7.121, 1.888], [-3.777, 4.451, 1.888], [0.0, 3.561, 1.888], [1.259, 4.451, 1.888], [-1.259, 5.341, 3.147], [-2.518, 2.67, 3.147], [-3.777, 5.341, 3.147], [-2.518, 6.231, 3.147], [-1.259, 1.78, 3.147], [0.0, 2.67, 3.147], [-2.516, 3.565, 4.401], [2.517, 3.56, 4.404], [-0.001, 3.562, 4.407], [-1.258, 4.453, 4.409], [1.26, 4.45, 4.408], [-3.778, 4.45, 4.405], [-2.512, 2.674, 5.658], [-1.257, 5.347, 5.667], [0.0, 2.67, 5.662], [-2.516, 6.232, 5.66], [1.26, 1.784, 5.667], [-1.256, 1.783, 5.667], [-2.517, 3.574, 6.918], [-0.002, 0.014, 6.912], [-0.004, 3.572, 6.916], [-3.777, 4.431, 6.933], [1.257, 4.429, 6.936], [-1.259, 4.435, 6.935], [-2.509, 2.646, 8.098], [0.004, 2.641, 8.094], [-2.517, 6.207, 8.092], [-1.255, 1.824, 8.128], [-1.254, 5.393, 8.127], [1.263, 1.823, 8.12], [-2.513, 3.248, 9.323], [-0.001, 3.25, 9.328], [-2.528, 6.814, 9.322], [-3.773, 4.959, 9.462], [-1.259, 4.963, 9.474], [-1.258, 1.41, 9.489], [-1.316, 2.497, 11.606], [1.211, 3.394, 11.632], [-3.812, 4.299, 11.703], [-1.307, 5.19, 11.704], [-0.054, 1.621, 13.518], [-0.046, 4.283, 13.531], [-2.556, 3.395, 13.549], [-2.564, 6.077, 13.552], [-1.304, 2.504, 15.629], [-1.304, 5.177, 15.642], [-3.83, 4.293, 15.636], [1.207, 3.401, 15.636], [-2.566, 3.396, 17.665], [-2.567, 6.068, 17.663], [-0.049, 1.616, 17.669], [-0.048, 4.286, 17.662], [-3.823, 4.284, 19.685], [1.206, 3.399, 19.69], [-1.312, 2.508, 19.693], [-1.305, 5.173, 19.696]]}, "structure_relaxed_in_r2scan": {"lattice_angstrom": [[2.518, 3.561, 0.0], [-5.035, 3.561, 0.0], [-2.478, -0.761, 36.193]], "species": ["V", "V", "V", "V", "V", "V", "V", "V", "F", "F", "F", "F", "F", "F", "C", "C", "C", "C", "C", "C", "C", "C", "C", "C", "C", "C", "C", "C", "C", "C", "C", "C", "C", "C", "C", "C", "C", "C", "C", "C", "C", "C", "C", "C", "C", "C", "C", "C", "C", "C", "C", "C", "C", "C", "C", "C", "C", "C", "C", "C", "C", "C", "C", "C", "C", "C", "C", "C", "C", "C", "C", "C", "C", "C", "C", "C", "C", "C", "C", "C", "C", "C", "C", "C", "C", "C", "C", "C", "C", "C", "C", "C", "F", "F", "F", "F", "F", "F", "V", "V", "V", "V", "V", "V", "V", "V", "V", "V", "V", "V", "V", "V", "V", "V", "V", "V", "V", "V"], "cartesian_positions_angstrom": [[-2.529, 5.902, -13.649], [-0.011, 4.12, -13.649], [-2.53, 3.232, -13.646], [-0.01, 1.449, -13.649], [-1.27, 5.015, -11.782], [-3.794, 4.124, -11.755], [1.249, 3.23, -11.763], [-1.266, 2.337, -11.771], [-1.265, 1.258, -8.079], [-1.256, 4.824, -8.068], [-3.792, 4.824, -8.081], [0.007, 3.124, -8.126], [-2.527, 6.693, -8.132], [-2.505, 3.108, -8.132], [-1.262, 5.366, -6.849], [-1.258, 1.802, -6.855], [1.258, 1.808, -6.856], [-2.519, 6.205, -6.875], [-2.518, 2.636, -6.866], [-0.002, 2.643, -6.868], [1.256, 4.443, -5.656], [-3.778, 4.444, -5.66], [-1.263, 4.44, -5.655], [-0.001, 0.017, -5.669], [-2.522, 3.573, -5.668], [-0.003, 3.577, -5.666], [-3.777, 5.342, -4.405], [-1.263, 5.344, -4.402], [-1.26, 1.784, -4.402], [-2.52, 6.235, -4.408], [-0.0, 2.672, -4.407], [-2.521, 2.672, -4.406], [-2.518, 3.561, -3.147], [-1.259, 4.451, -3.147], [-2.518, 7.121, -3.147], [-3.777, 4.451, -3.147], [0.0, 3.561, -3.147], [-1.259, 0.89, -3.147], [-1.259, 5.341, -1.888], [-2.518, 2.67, -1.888], [-3.777, 5.341, -1.888], [-2.518, 6.231, -1.888], [-1.259, 1.78, -1.888], [0.0, 2.67, -1.888], [-2.518, 3.561, -0.629], [-1.259, 4.451, -0.629], [-2.518, 7.121, -0.629], [-3.777, 4.451, -0.629], [0.0, 3.561, -0.629], [1.259, 4.451, -0.629], [-1.259, 5.341, 0.629], [-2.518, 2.67, 0.629], [-3.777, 5.341, 0.629], [-2.518, 6.231, 0.629], [-1.259, 1.78, 0.629], [0.0, 2.67, 0.629], [-2.518, 3.561, 1.888], [-1.259, 4.451, 1.888], [-2.518, 7.121, 1.888], [-3.777, 4.451, 1.888], [0.0, 3.561, 1.888], [1.259, 4.451, 1.888], [-1.259, 5.341, 3.147], [-2.518, 2.67, 3.147], [-3.777, 5.341, 3.147], [-2.518, 6.231, 3.147], [-1.259, 1.78, 3.147], [0.0, 2.67, 3.147], [-2.52, 3.555, 4.406], [2.513, 3.552, 4.409], [-0.002, 3.56, 4.404], [-1.262, 4.451, 4.404], [1.258, 4.452, 4.403], [-3.782, 4.446, 4.4], [-2.525, 2.669, 5.667], [-1.262, 5.334, 5.668], [-0.003, 2.67, 5.661], [-2.524, 6.222, 5.666], [1.251, 1.772, 5.66], [-1.263, 1.782, 5.662], [-2.517, 3.571, 6.925], [-0.004, 0.007, 6.921], [0.005, 3.57, 6.923], [-3.78, 4.434, 6.921], [1.26, 4.442, 6.92], [-1.255, 4.432, 6.926], [-2.516, 2.641, 8.118], [0.0, 2.639, 8.118], [-2.518, 6.204, 8.122], [-1.258, 1.805, 8.121], [-1.258, 5.368, 8.12], [1.26, 1.804, 8.118], [-2.511, 3.158, 9.36], [-0.006, 3.15, 9.362], [-2.516, 6.723, 9.364], [-3.79, 4.859, 9.364], [-1.257, 4.864, 9.364], [-1.26, 1.303, 9.367], [-1.262, 2.498, 12.732], [1.26, 3.375, 12.739], [-3.787, 4.284, 12.704], [-1.279, 5.175, 12.747], [-0.005, 1.604, 14.59], [-0.008, 4.278, 14.59], [-2.529, 3.39, 14.586], [-2.525, 6.057, 14.604], [-1.265, 2.496, 16.595], [-1.26, 5.162, 16.593], [-3.781, 4.274, 16.595], [1.25, 3.388, 16.593], [-2.505, 3.372, 18.565], [-2.507, 6.044, 18.555], [0.008, 1.594, 18.563], [0.01, 4.263, 18.566], [-3.751, 4.251, 20.538], [1.287, 3.359, 20.54], [-1.232, 2.47, 20.543], [-1.235, 5.143, 20.54]]}}, {"contact_face": "(110)", "contact_strains_percent": [-2.5, -2.5], "area_angstrom2": 35.9, "formula": "C112F16V36", "electron_barrier_eV": 1.48, "hole_barrier_eV": 3.81, "interface_energy_J_per_m2": -2.02, "k_mesh": [6, 4, 1], "largest_force_eV_per_angstrom": 0.269, "relaxation_settled": false, "thickest_mixed_layer_angstrom": 0.0, "contact_atoms": 36, "contact_atoms_over_3.6_angstrom_from_the_semiconductors": 36, "structure_from_the_learned_potential": {"lattice_angstrom": [[5.035, 0.0, 0.0], [0.0, 7.121, 0.0], [0.98, -1.984, 34.183]], "species": ["V", "V", "V", "V", "V", "V", "V", "V", "V", "V", "V", "V", "F", "F", "F", "F", "F", "F", "F", "F", "C", "C", "C", "C", "C", "C", "C", "C", "C", "C", "C", "C", "C", "C", "C", "C", "C", "C", "C", "C", "C", "C", "C", "C", "C", "C", "C", "C", "C", "C", "C", "C", "C", "C", "C", "C", "C", "C", "C", "C", "C", "C", "C", "C", "C", "C", "C", "C", "C", "C", "C", "C", "C", "C", "C", "C", "C", "C", "C", "C", "C", "C", "C", "C", "C", "C", "C", "C", "C", "C", "C", "C", "C", "C", "C", "C", "C", "C", "C", "C", "C", "C", "C", "C", "C", "C", "C", "C", "C", "C", "C", "C", "C", "C", "C", "C", "C", "C", "C", "C", "C", "C", "C", "C", "C", "C", "C", "C", "C", "C", "C", "C", "F", "F", "F", "F", "F", "F", "F", "F", "V", "V", "V", "V", "V", "V", "V", "V", "V", "V", "V", "V", "V", "V", "V", "V", "V", "V", "V", "V", "V", "V", "V", "V"], "cartesian_positions_angstrom": [[0.734, 4.112, -13.781], [3.252, 4.112, -13.781], [4.1, 1.731, -13.755], [1.583, 1.731, -13.755], [2.409, 6.492, -13.751], [4.927, 6.492, -13.751], [1.546, 5.283, -11.712], [2.428, 2.929, -11.713], [4.946, 2.929, -11.714], [4.063, 5.283, -11.712], [3.269, 0.557, -11.629], [0.751, 0.557, -11.628], [3.785, 4.905, -9.43], [1.267, 4.905, -9.432], [2.526, 3.057, -9.393], [5.035, 3.053, -9.398], [3.768, 1.328, -9.395], [1.254, 1.333, -9.393], [-0.003, 6.612, -9.337], [2.517, 6.62, -9.337], [3.79, 4.417, -8.12], [1.272, 4.416, -8.127], [2.528, 3.596, -8.111], [5.048, 3.598, -8.117], [3.771, 0.854, -8.089], [2.524, 0.03, -8.075], [5.033, 0.038, -8.078], [1.262, 0.846, -8.084], [1.263, 5.357, -6.928], [3.781, 1.804, -6.922], [2.526, 2.661, -6.918], [0.005, 2.663, -6.92], [3.78, 5.359, -6.919], [1.266, 1.806, -6.915], [2.522, 6.212, -6.906], [5.038, 6.214, -6.909], [3.78, 4.455, -5.659], [1.261, 4.451, -5.667], [1.26, 0.892, -5.655], [2.524, 3.562, -5.658], [5.035, 3.563, -5.657], [3.78, 0.892, -5.658], [2.517, 7.119, -5.652], [5.04, -0.004, -5.65], [3.781, 5.34, -4.399], [1.261, 1.781, -4.402], [2.522, 2.672, -4.398], [1.266, 5.337, -4.4], [-0.0, 2.669, -4.402], [5.041, 6.229, -4.398], [2.523, 6.232, -4.397], [3.778, 1.776, -4.398], [0.0, 0.0, -3.147], [3.777, 4.451, -3.147], [0.0, 3.561, -3.147], [3.777, 0.89, -3.147], [2.518, 0.0, -3.147], [1.259, 4.451, -3.147], [2.518, 3.561, -3.147], [1.259, 0.89, -3.147], [1.259, 1.78, -1.888], [0.0, 6.231, -1.888], [1.259, 5.341, -1.888], [0.0, 2.67, -1.888], [3.777, 1.78, -1.888], [2.518, 6.231, -1.888], [3.777, 5.341, -1.888], [2.518, 2.67, -1.888], [2.518, 3.561, -0.629], [1.259, 0.89, -0.629], [2.518, 0.0, -0.629], [1.259, 4.451, -0.629], [0.0, 3.561, -0.629], [3.777, 0.89, -0.629], [0.0, 0.0, -0.629], [3.777, 4.451, -0.629], [3.777, 5.341, 0.629], [2.518, 2.67, 0.629], [3.777, 1.78, 0.629], [2.518, 6.231, 0.629], [1.259, 5.341, 0.629], [0.0, 2.67, 0.629], [1.259, 1.78, 0.629], [0.0, 6.231, 0.629], [0.0, 0.0, 1.888], [3.777, 4.451, 1.888], [0.0, 3.561, 1.888], [3.777, 0.89, 1.888], [2.518, 0.0, 1.888], [1.259, 4.451, 1.888], [2.518, 3.561, 1.888], [1.259, 0.89, 1.888], [1.259, 1.78, 3.147], [0.0, 6.231, 3.147], [1.259, 5.341, 3.147], [0.0, 2.67, 3.147], [3.777, 1.78, 3.147], [2.518, 6.231, 3.147], [3.777, 5.341, 3.147], [2.518, 2.67, 3.147], [2.517, 0.001, 4.403], [5.034, 3.562, 4.394], [3.782, 0.894, 4.401], [2.521, 3.564, 4.402], [5.042, 0.001, 4.394], [1.26, 0.897, 4.4], [3.777, 4.453, 4.398], [1.26, 4.45, 4.408], [2.518, 6.237, 5.664], [5.032, 2.679, 5.655], [5.034, 6.236, 5.658], [2.518, 2.676, 5.652], [1.261, 1.785, 5.654], [3.77, 1.78, 5.658], [1.259, 5.349, 5.667], [3.775, 5.347, 5.656], [2.514, 3.59, 6.906], [5.033, 3.589, 6.912], [1.254, 4.444, 6.93], [3.776, 4.441, 6.921], [5.029, 0.019, 6.918], [3.774, 0.877, 6.925], [1.255, 0.874, 6.919], [2.518, 0.015, 6.929], [2.519, 2.642, 8.08], [5.037, 2.651, 8.075], [1.255, 1.827, 8.088], [3.784, 1.83, 8.088], [2.513, 6.204, 8.124], [5.029, 6.207, 8.111], [3.769, 5.38, 8.124], [1.253, 5.388, 8.128], [2.513, 3.19, 9.344], [5.036, 3.186, 9.336], [2.521, 6.743, 9.405], [1.264, 1.345, 9.402], [3.785, 1.348, 9.397], [5.024, 6.755, 9.394], [1.256, 4.894, 9.434], [3.777, 4.89, 9.431], [1.701, 2.115, 11.611], [4.219, 2.115, 11.614], [0.031, 6.868, 11.694], [3.432, 4.512, 11.698], [2.548, 6.868, 11.696], [0.915, 4.512, 11.7], [2.566, 3.304, 13.741], [0.875, 0.944, 13.742], [0.048, 3.304, 13.741], [3.392, 0.944, 13.742], [4.242, 5.684, 13.768], [1.724, 5.684, 13.769], [4.235, 2.126, 15.97], [1.717, 2.126, 15.97], [0.883, 4.496, 15.984], [0.039, 6.874, 15.983], [3.401, 4.496, 15.984], [2.556, 6.874, 15.983], [0.036, 3.317, 18.191], [2.554, 3.317, 18.191], [1.72, 5.687, 18.204], [0.881, 0.938, 18.189], [4.237, 5.687, 18.204], [3.398, 0.938, 18.189]]}, "structure_relaxed_in_r2scan": {"lattice_angstrom": [[5.035, 0.0, 0.0], [0.0, 7.121, 0.0], [0.996, -1.986, 36.886]], "species": ["V", "V", "V", "V", "V", "V", "V", "V", "V", "V", "V", "V", "F", "F", "F", "F", "F", "F", "F", "F", "C", "C", "C", "C", "C", "C", "C", "C", "C", "C", "C", "C", "C", "C", "C", "C", "C", "C", "C", "C", "C", "C", "C", "C", "C", "C", "C", "C", "C", "C", "C", "C", "C", "C", "C", "C", "C", "C", "C", "C", "C", "C", "C", "C", "C", "C", "C", "C", "C", "C", "C", "C", "C", "C", "C", "C", "C", "C", "C", "C", "C", "C", "C", "C", "C", "C", "C", "C", "C", "C", "C", "C", "C", "C", "C", "C", "C", "C", "C", "C", "C", "C", "C", "C", "C", "C", "C", "C", "C", "C", "C", "C", "C", "C", "C", "C", "C", "C", "C", "C", "C", "C", "C", "C", "C", "C", "C", "C", "C", "C", "C", "C", "F", "F", "F", "F", "F", "F", "F", "F", "V", "V", "V", "V", "V", "V", "V", "V", "V", "V", "V", "V", "V", "V", "V", "V", "V", "V", "V", "V", "V", "V", "V", "V"], "cartesian_positions_angstrom": [[0.719, 4.106, -15.238], [3.237, 4.106, -15.238], [4.076, 1.732, -15.241], [1.558, 1.732, -15.241], [2.4, 6.479, -15.239], [4.918, 6.479, -15.239], [1.553, 5.294, -13.181], [2.405, 2.916, -13.191], [4.922, 2.916, -13.192], [4.07, 5.294, -13.183], [3.237, 0.544, -13.186], [0.719, 0.545, -13.186], [3.794, 4.927, -9.363], [1.282, 4.926, -9.367], [2.531, 3.076, -9.358], [5.047, 3.076, -9.358], [3.777, 1.364, -9.362], [1.257, 1.366, -9.366], [-0.003, 6.637, -9.36], [2.508, 6.637, -9.36], [3.786, 4.424, -8.118], [1.267, 4.425, -8.12], [2.526, 3.588, -8.119], [5.045, 3.588, -8.117], [3.776, 0.862, -8.117], [2.517, 0.027, -8.119], [5.035, 0.027, -8.12], [1.258, 0.862, -8.122], [1.262, 5.358, -6.922], [3.778, 1.795, -6.92], [2.52, 2.659, -6.921], [0.001, 2.658, -6.92], [3.781, 5.354, -6.918], [1.26, 1.794, -6.924], [2.523, 6.219, -6.921], [5.038, 6.221, -6.92], [3.779, 4.448, -5.664], [1.259, 4.452, -5.668], [1.26, 0.89, -5.666], [2.518, 3.562, -5.666], [5.038, 3.56, -5.664], [3.777, 0.891, -5.664], [2.52, 7.123, -5.665], [5.036, 0.002, -5.664], [3.778, 5.341, -4.406], [1.258, 1.779, -4.406], [2.516, 2.672, -4.408], [1.26, 5.341, -4.408], [0.0, 2.671, -4.406], [5.036, 6.233, -4.406], [2.519, 6.232, -4.406], [3.775, 1.782, -4.405], [0.0, 0.0, -3.147], [3.777, 4.451, -3.147], [0.0, 3.561, -3.147], [3.777, 0.89, -3.147], [2.518, 0.0, -3.147], [1.259, 4.451, -3.147], [2.518, 3.561, -3.147], [1.259, 0.89, -3.147], [1.259, 1.78, -1.888], [0.0, 6.231, -1.888], [1.259, 5.341, -1.888], [0.0, 2.67, -1.888], [3.777, 1.78, -1.888], [2.518, 6.231, -1.888], [3.777, 5.341, -1.888], [2.518, 2.67, -1.888], [2.518, 3.561, -0.629], [1.259, 0.89, -0.629], [2.518, 0.0, -0.629], [1.259, 4.451, -0.629], [0.0, 3.561, -0.629], [3.777, 0.89, -0.629], [0.0, 0.0, -0.629], [3.777, 4.451, -0.629], [3.777, 5.341, 0.629], [2.518, 2.67, 0.629], [3.777, 1.78, 0.629], [2.518, 6.231, 0.629], [1.259, 5.341, 0.629], [0.0, 2.67, 0.629], [1.259, 1.78, 0.629], [0.0, 6.231, 0.629], [0.0, 0.0, 1.888], [3.777, 4.451, 1.888], [0.0, 3.561, 1.888], [3.777, 0.89, 1.888], [2.518, 0.0, 1.888], [1.259, 4.451, 1.888], [2.518, 3.561, 1.888], [1.259, 0.89, 1.888], [1.259, 1.78, 3.147], [0.0, 6.231, 3.147], [1.259, 5.341, 3.147], [0.0, 2.67, 3.147], [3.777, 1.78, 3.147], [2.518, 6.231, 3.147], [3.777, 5.341, 3.147], [2.518, 2.67, 3.147], [2.519, -0.002, 4.41], [5.034, 3.562, 4.406], [3.779, 0.891, 4.405], [2.516, 3.559, 4.407], [5.036, -0.003, 4.408], [1.259, 0.891, 4.405], [3.774, 4.453, 4.407], [1.258, 4.454, 4.408], [2.519, 6.23, 5.67], [5.036, 2.67, 5.664], [5.035, 6.23, 5.668], [2.517, 2.666, 5.664], [1.257, 1.78, 5.663], [3.778, 1.782, 5.662], [1.259, 5.342, 5.666], [3.777, 5.341, 5.664], [2.517, 3.57, 6.922], [5.034, 3.575, 6.922], [1.259, 4.434, 6.914], [3.774, 4.435, 6.913], [5.037, 0.015, 6.925], [3.779, 0.877, 6.914], [1.261, 0.875, 6.915], [2.521, 0.015, 6.927], [2.519, 2.636, 8.125], [5.036, 2.639, 8.121], [1.258, 1.804, 8.107], [3.779, 1.803, 8.109], [2.52, 6.197, 8.124], [5.037, 6.201, 8.126], [3.78, 5.359, 8.11], [1.26, 5.36, 8.109], [2.513, 3.11, 9.384], [5.028, 3.11, 9.381], [2.516, 6.668, 9.382], [1.267, 1.256, 9.329], [3.784, 1.254, 9.332], [5.034, 6.672, 9.385], [1.264, 4.82, 9.335], [3.788, 4.822, 9.336], [1.72, 2.128, 13.11], [4.238, 2.128, 13.112], [0.035, 6.873, 13.111], [3.398, 4.504, 13.096], [2.554, 6.873, 13.109], [0.88, 4.504, 13.098], [2.553, 3.312, 15.168], [0.88, 0.937, 15.173], [0.035, 3.312, 15.168], [3.397, 0.936, 15.172], [4.235, 5.684, 15.171], [1.718, 5.685, 15.171], [4.233, 2.123, 17.328], [1.716, 2.123, 17.328], [0.876, 4.495, 17.318], [0.037, 6.87, 17.321], [3.393, 4.494, 17.318], [2.554, 6.87, 17.322], [0.036, 3.308, 19.506], [2.554, 3.308, 19.506], [1.715, 5.681, 19.498], [0.877, 0.934, 19.504], [4.233, 5.681, 19.498], [3.394, 0.934, 19.505]]}}, {"contact_face": "(110)", "contact_strains_percent": [-2.5, -2.5], "area_angstrom2": 53.8, "formula": "C168F24V54", "electron_barrier_eV": 1.42, "hole_barrier_eV": 3.88, "interface_energy_J_per_m2": -2.03, "k_mesh": [4, 4, 1], "largest_force_eV_per_angstrom": 0.165, "relaxation_settled": false, "thickest_mixed_layer_angstrom": 0.0, "contact_atoms": 54, "contact_atoms_over_3.6_angstrom_from_the_semiconductors": 54, "structure_from_the_learned_potential": {"lattice_angstrom": [[2.518, 7.121, 0.0], [-7.553, 0.0, 0.0], [-0.006, 3.199, 34.206]], "species": ["V", "V", "V", "V", "V", "V", "V", "V", "V", "V", "V", "V", "V", "V", "V", "V", "V", "V", "F", "F", "F", "F", "F", "F", "F", "F", "F", "F", "F", "F", "C", "C", "C", "C", "C", "C", "C", "C", "C", "C", "C", "C", "C", "C", "C", "C", "C", "C", "C", "C", "C", "C", "C", "C", "C", "C", "C", "C", "C", "C", "C", "C", "C", "C", "C", "C", "C", "C", "C", "C", "C", "C", "C", "C", "C", "C", "C", "C", "C", "C", "C", "C", "C", "C", "C", "C", "C", "C", "C", "C", "C", "C", "C", "C", "C", "C", "C", "C", "C", "C", "C", "C", "C", "C", "C", "C", "C", "C", "C", "C", "C", "C", "C", "C", "C", "C", "C", "C", "C", "C", "C", "C", "C", "C", "C", "C", "C", "C", "C", "C", "C", "C", "C", "C", "C", "C", "C", "C", "C", "C", "C", "C", "C", "C", "C", "C", "C", "C", "C", "C", "C", "C", "C", "C", "C", "C", "C", "C", "C", "C", "C", "C", "C", "C", "C", "C", "C", "C", "C", "C", "C", "C", "C", "C", "C", "C", "C", "C", "C", "C", "C", "C", "C", "C", "C", "C", "C", "C", "C", "C", "C", "C", "C", "C", "C", "C", "C", "C", "F", "F", "F", "F", "F", "F", "F", "F", "F", "F", "F", "F", "V", "V", "V", "V", "V", "V", "V", "V", "V", "V", "V", "V", "V", "V", "V", "V", "V", "V", "V", "V", "V", "V", "V", "V", "V", "V", "V", "V", "V", "V", "V", "V", "V", "V", "V", "V"], "cartesian_positions_angstrom": [[-2.601, 1.145, -15.05], [1.852, 6.678, -15.041], [-1.769, 3.515, -15.037], [-5.41, 0.354, -15.034], [1.038, 4.307, -15.03], [0.199, 1.931, -15.032], [-4.569, 2.722, -15.021], [-0.936, 5.893, -15.012], [-3.715, 5.104, -15.017], [-6.833, -0.029, -13.017], [-0.36, 3.893, -13.028], [-4.01, 0.755, -13.006], [-5.144, 4.692, -12.989], [-3.114, 3.122, -12.969], [-1.232, 1.514, -12.939], [0.454, 6.305, -12.898], [-5.96, 2.308, -12.847], [-2.334, 5.512, -12.843], [-1.25, 1.331, -10.687], [-6.283, 1.331, -10.674], [-1.284, 4.872, -10.659], [1.297, 4.886, -10.648], [-3.79, 4.866, -10.62], [-3.771, 1.281, -10.638], [0.03, 6.712, -10.655], [-2.543, 3.146, -10.658], [-2.54, 6.71, -10.638], [-5.031, 3.137, -10.647], [0.008, 3.182, -10.621], [-5.016, 6.751, -10.591], [-1.259, 1.821, -9.374], [-1.258, 5.383, -9.361], [-6.295, 1.816, -9.364], [1.276, 5.378, -9.352], [0.0, 2.636, -9.356], [0.013, 6.19, -9.362], [-2.529, 2.632, -9.367], [-3.78, 1.807, -9.359], [-3.778, 5.374, -9.336], [-5.038, 2.632, -9.357], [-2.519, 6.197, -9.349], [-5.025, 6.203, -9.331], [-1.255, 4.43, -8.176], [-1.258, 0.878, -8.179], [-6.291, 0.874, -8.174], [-3.773, 4.427, -8.164], [1.263, 4.428, -8.173], [-3.777, 0.869, -8.172], [-2.515, 0.019, -8.18], [-0.002, 0.023, -8.16], [-2.515, 3.574, -8.175], [-5.032, 3.572, -8.168], [0.0, 3.575, -8.17], [-5.037, 0.013, -8.169], [-1.258, 1.785, -6.912], [-6.292, 1.783, -6.909], [-3.779, 1.776, -6.913], [-1.26, 5.339, -6.915], [-3.776, 5.338, -6.907], [-5.035, 6.228, -6.907], [-5.032, 2.666, -6.908], [-0.0, 6.228, -6.915], [-2.515, 6.23, -6.913], [1.261, 5.337, -6.913], [-2.519, 2.663, -6.916], [0.002, 2.671, -6.91], [-1.256, 0.892, -5.654], [-1.26, 4.448, -5.655], [-0.0, -0.004, -5.652], [-3.778, 0.892, -5.657], [-5.032, -0.003, -5.655], [-0.002, 3.559, -5.651], [-2.52, 3.557, -5.657], [-6.292, 0.885, -5.656], [-3.775, 4.454, -5.649], [-5.033, 3.559, -5.654], [1.258, 4.447, -5.655], [-2.517, 0.001, -5.656], [-2.519, 6.234, -4.398], [-1.258, 1.782, -4.401], [-2.516, 2.669, -4.398], [-3.776, 5.347, -4.395], [-6.296, 1.776, -4.4], [0.002, 2.669, -4.398], [-3.774, 1.783, -4.399], [-1.261, 5.345, -4.401], [-5.033, 6.233, -4.395], [-5.039, 2.668, -4.398], [1.262, 5.341, -4.402], [0.001, 6.23, -4.399], [-2.518, 0.0, -3.147], [-1.259, 4.451, -3.147], [-2.518, 3.561, -3.147], [-3.777, 0.89, -3.147], [-7.553, 0.0, -3.147], [1.259, 4.451, -3.147], [0.0, 3.561, -3.147], [-1.259, 0.89, -3.147], [-5.036, 0.0, -3.147], [-3.777, 4.451, -3.147], [-5.036, 3.561, -3.147], [-6.294, 0.89, -3.147], [-1.259, 1.78, -1.888], [0.0, 6.231, -1.888], [-1.259, 5.341, -1.888], [-2.518, 2.67, -1.888], [-6.294, 1.78, -1.888], [-5.036, 6.231, -1.888], [1.259, 5.341, -1.888], [0.0, 2.67, -1.888], [-3.777, 1.78, -1.888], [-2.518, 6.231, -1.888], [-3.777, 5.341, -1.888], [-5.036, 2.67, -1.888], [0.0, 3.561, -0.629], [-1.259, 0.89, -0.629], [-2.518, 0.0, -0.629], [-1.259, 4.451, -0.629], [-5.036, 3.561, -0.629], [-6.294, 0.89, -0.629], [0.0, 0.0, -0.629], [1.259, 4.451, -0.629], [-2.518, 3.561, -0.629], [-3.777, 0.89, -0.629], [-5.036, 0.0, -0.629], [-3.777, 4.451, -0.629], [1.259, 5.341, 0.629], [0.0, 2.67, 0.629], [-1.259, 1.78, 0.629], [0.0, 6.231, 0.629], [-3.777, 5.341, 0.629], [-5.036, 2.67, 0.629], [-6.294, 1.78, 0.629], [-5.036, 6.231, 0.629], [-1.259, 5.341, 0.629], [-2.518, 2.67, 0.629], [-3.777, 1.78, 0.629], [-2.518, 6.231, 0.629], [-7.553, 0.0, 1.888], [1.259, 4.451, 1.888], [0.0, 3.561, 1.888], [-1.259, 0.89, 1.888], [-5.036, 0.0, 1.888], [-3.777, 4.451, 1.888], [-5.036, 3.561, 1.888], [-6.294, 0.89, 1.888], [-2.518, 0.0, 1.888], [-1.259, 4.451, 1.888], [-2.518, 3.561, 1.888], [-3.777, 0.89, 1.888], [-6.294, 1.78, 3.147], [-5.036, 6.231, 3.147], [1.259, 5.341, 3.147], [0.0, 2.67, 3.147], [-3.777, 1.78, 3.147], [-2.518, 6.231, 3.147], [-3.777, 5.341, 3.147], [-5.036, 2.67, 3.147], [-1.259, 1.78, 3.147], [0.0, 6.231, 3.147], [-1.259, 5.341, 3.147], [-2.518, 2.67, 3.147], [-1.261, 4.454, 4.393], [0.0, 0.006, 4.407], [-2.521, 3.564, 4.408], [1.255, 4.455, 4.402], [-3.778, 0.893, 4.402], [-0.002, 3.566, 4.4], [-1.262, 0.894, 4.404], [-3.779, 4.454, 4.402], [-5.042, 3.569, 4.403], [-5.033, 0.003, 4.404], [-6.286, 0.893, 4.4], [-2.519, 0.003, 4.402], [-1.26, 5.359, 5.654], [-3.775, 1.794, 5.66], [-3.78, 5.354, 5.656], [1.252, 5.37, 5.654], [-1.264, 1.795, 5.661], [-0.002, 2.658, 5.66], [-0.001, 6.221, 5.664], [-5.033, 6.217, 5.665], [-6.29, 1.798, 5.667], [-2.522, 2.659, 5.669], [-2.52, 6.214, 5.665], [-5.031, 2.663, 5.674], [-1.261, 4.42, 6.832], [-3.775, 0.859, 6.839], [-0.006, 3.6, 6.833], [-2.522, 0.036, 6.852], [-3.777, 4.423, 6.843], [-1.263, 0.852, 6.84], [-6.289, 0.856, 6.857], [1.25, 4.427, 6.837], [0.001, 0.036, 6.849], [-2.52, 3.599, 6.846], [-5.029, 0.036, 6.856], [-5.046, 3.612, 6.859], [-3.779, 1.421, 8.105], [-1.253, 4.955, 8.1], [-3.751, 4.963, 8.123], [1.233, 4.951, 8.12], [-0.004, 3.077, 8.115], [-1.272, 1.379, 8.136], [-0.004, 6.673, 8.163], [-6.285, 1.376, 8.162], [-5.045, 6.649, 8.138], [-2.492, 6.675, 8.168], [-2.509, 3.124, 8.158], [-5.051, 3.133, 8.177], [-1.496, 0.404, 10.312], [-2.603, 4.313, 10.311], [-5.399, 3.525, 10.377], [-6.235, 1.197, 10.413], [-1.829, 6.703, 10.438], [0.207, 5.135, 10.475], [-3.453, 1.958, 10.49], [-0.626, 2.74, 10.483], [-4.585, 5.93, 10.508], [-0.367, 7.111, 12.496], [-1.221, 4.728, 12.497], [-4.0, 3.938, 12.495], [-0.101, 0.782, 12.51], [1.58, 5.526, 12.514], [-3.168, 6.319, 12.514], [-2.045, 2.358, 12.514], [0.763, 3.154, 12.525], [-4.855, 1.566, 12.528], [-1.766, 6.711, 14.734], [-2.61, 4.336, 14.735], [-3.448, 1.962, 14.729], [-6.25, 1.174, 14.746], [-4.567, 5.923, 14.724], [-5.4, 3.546, 14.745], [-1.492, 0.383, 14.745], [0.185, 5.131, 14.726], [-0.649, 2.756, 14.732], [-3.172, 6.318, 16.95], [-4.01, 3.945, 16.957], [-4.846, 1.571, 16.951], [-0.088, 0.777, 16.961], [1.589, 5.525, 16.941], [0.744, 3.151, 16.956], [-0.372, 7.106, 16.962], [-1.207, 4.733, 16.939], [-2.055, 2.361, 16.943]]}, "structure_relaxed_in_r2scan": {"lattice_angstrom": [[2.518, 7.121, 0.0], [-7.553, 0.0, 0.0], [-0.02, 3.189, 36.698]], "species": ["V", "V", "V", "V", "V", "V", "V", "V", "V", "V", "V", "V", "V", "V", "V", "V", "V", "V", "F", "F", "F", "F", "F", "F", "F", "F", "F", "F", "F", "F", "C", "C", "C", "C", "C", "C", "C", "C", "C", "C", "C", "C", "C", "C", "C", "C", "C", "C", "C", "C", "C", "C", "C", "C", "C", "C", "C", "C", "C", "C", "C", "C", "C", "C", "C", "C", "C", "C", "C", "C", "C", "C", "C", "C", "C", "C", "C", "C", "C", "C", "C", "C", "C", "C", "C", "C", "C", "C", "C", "C", "C", "C", "C", "C", "C", "C", "C", "C", "C", "C", "C", "C", "C", "C", "C", "C", "C", "C", "C", "C", "C", "C", "C", "C", "C", "C", "C", "C", "C", "C", "C", "C", "C", "C", "C", "C", "C", "C", "C", "C", "C", "C", "C", "C", "C", "C", "C", "C", "C", "C", "C", "C", "C", "C", "C", "C", "C", "C", "C", "C", "C", "C", "C", "C", "C", "C", "C", "C", "C", "C", "C", "C", "C", "C", "C", "C", "C", "C", "C", "C", "C", "C", "C", "C", "C", "C", "C", "C", "C", "C", "C", "C", "C", "C", "C", "C", "C", "C", "C", "C", "C", "C", "C", "C", "C", "C", "C", "C", "F", "F", "F", "F", "F", "F", "F", "F", "F", "F", "F", "F", "V", "V", "V", "V", "V", "V", "V", "V", "V", "V", "V", "V", "V", "V", "V", "V", "V", "V", "V", "V", "V", "V", "V", "V", "V", "V", "V", "V", "V", "V", "V", "V", "V", "V", "V", "V"], "cartesian_positions_angstrom": [[-2.592, 1.151, -16.381], [1.878, 6.691, -16.385], [-1.756, 3.526, -16.383], [-5.392, 0.36, -16.375], [1.043, 4.316, -16.382], [0.203, 1.942, -16.38], [-4.556, 2.736, -16.38], [-0.917, 5.899, -16.384], [-3.71, 5.106, -16.379], [-6.798, -0.027, -14.292], [-0.358, 3.923, -14.286], [-3.993, 0.748, -14.284], [-5.112, 4.705, -14.28], [-3.154, 3.136, -14.289], [-1.193, 1.54, -14.284], [0.477, 6.302, -14.287], [-5.952, 2.344, -14.285], [-2.314, 5.494, -14.287], [-1.255, 1.292, -10.614], [-6.29, 1.294, -10.617], [-1.262, 4.854, -10.614], [1.26, 4.852, -10.615], [-3.78, 4.854, -10.614], [-3.776, 1.294, -10.618], [0.001, 6.702, -10.627], [-2.52, 3.142, -10.627], [-2.515, 6.7, -10.626], [-5.039, 3.141, -10.63], [-0.006, 3.14, -10.628], [-5.03, 6.702, -10.627], [-1.26, 1.807, -9.374], [-1.259, 5.367, -9.376], [-6.294, 1.806, -9.377], [1.261, 5.367, -9.377], [-0.0, 2.643, -9.38], [0.001, 6.201, -9.381], [-2.52, 2.642, -9.38], [-3.779, 1.806, -9.377], [-3.776, 5.366, -9.375], [-5.037, 2.644, -9.382], [-2.518, 6.202, -9.38], [-5.034, 6.203, -9.38], [-1.261, 4.438, -8.179], [-1.258, 0.877, -8.178], [-6.293, 0.879, -8.178], [-3.778, 4.438, -8.179], [1.259, 4.44, -8.18], [-3.776, 0.876, -8.18], [-2.517, 0.011, -8.182], [0.002, 0.013, -8.18], [-2.52, 3.573, -8.181], [-5.037, 3.574, -8.181], [-0.001, 3.575, -8.182], [-5.036, 0.011, -8.182], [-1.259, 1.782, -6.922], [-6.295, 1.783, -6.922], [-3.777, 1.779, -6.922], [-1.26, 5.34, -6.921], [-3.777, 5.34, -6.922], [-5.035, 6.229, -6.922], [-5.034, 2.669, -6.923], [-0.001, 6.23, -6.921], [-2.518, 6.23, -6.922], [1.258, 5.341, -6.922], [-2.519, 2.67, -6.922], [-0.0, 2.672, -6.923], [-1.258, 0.89, -5.665], [-1.259, 4.451, -5.663], [0.0, -0.0, -5.664], [-3.778, 0.89, -5.664], [-5.036, -0.001, -5.664], [0.0, 3.56, -5.664], [-2.518, 3.56, -5.664], [-6.294, 0.891, -5.665], [-3.778, 4.451, -5.663], [-5.036, 3.559, -5.665], [1.259, 4.451, -5.664], [-2.518, 0.0, -5.664], [-2.518, 6.231, -4.405], [-1.259, 1.78, -4.406], [-2.518, 2.67, -4.405], [-3.777, 5.341, -4.405], [-6.294, 1.779, -4.406], [0.0, 2.67, -4.405], [-3.778, 1.78, -4.406], [-1.258, 5.342, -4.405], [-5.036, 6.231, -4.406], [-5.037, 2.67, -4.405], [1.259, 5.34, -4.405], [0.001, 6.231, -4.406], [-2.518, 0.0, -3.147], [-1.259, 4.451, -3.147], [-2.518, 3.561, -3.147], [-3.777, 0.89, -3.147], [-7.553, 0.0, -3.147], [1.259, 4.451, -3.147], [0.0, 3.561, -3.147], [-1.259, 0.89, -3.147], [-5.036, 0.0, -3.147], [-3.777, 4.451, -3.147], [-5.036, 3.561, -3.147], [-6.294, 0.89, -3.147], [-1.259, 1.78, -1.888], [0.0, 6.231, -1.888], [-1.259, 5.341, -1.888], [-2.518, 2.67, -1.888], [-6.294, 1.78, -1.888], [-5.036, 6.231, -1.888], [1.259, 5.341, -1.888], [0.0, 2.67, -1.888], [-3.777, 1.78, -1.888], [-2.518, 6.231, -1.888], [-3.777, 5.341, -1.888], [-5.036, 2.67, -1.888], [0.0, 3.561, -0.629], [-1.259, 0.89, -0.629], [-2.518, 0.0, -0.629], [-1.259, 4.451, -0.629], [-5.036, 3.561, -0.629], [-6.294, 0.89, -0.629], [0.0, 0.0, -0.629], [1.259, 4.451, -0.629], [-2.518, 3.561, -0.629], [-3.777, 0.89, -0.629], [-5.036, 0.0, -0.629], [-3.777, 4.451, -0.629], [1.259, 5.341, 0.629], [0.0, 2.67, 0.629], [-1.259, 1.78, 0.629], [0.0, 6.231, 0.629], [-3.777, 5.341, 0.629], [-5.036, 2.67, 0.629], [-6.294, 1.78, 0.629], [-5.036, 6.231, 0.629], [-1.259, 5.341, 0.629], [-2.518, 2.67, 0.629], [-3.777, 1.78, 0.629], [-2.518, 6.231, 0.629], [-7.553, 0.0, 1.888], [1.259, 4.451, 1.888], [0.0, 3.561, 1.888], [-1.259, 0.89, 1.888], [-5.036, 0.0, 1.888], [-3.777, 4.451, 1.888], [-5.036, 3.561, 1.888], [-6.294, 0.89, 1.888], [-2.518, 0.0, 1.888], [-1.259, 4.451, 1.888], [-2.518, 3.561, 1.888], [-3.777, 0.89, 1.888], [-6.294, 1.78, 3.147], [-5.036, 6.231, 3.147], [1.259, 5.341, 3.147], [0.0, 2.67, 3.147], [-3.777, 1.78, 3.147], [-2.518, 6.231, 3.147], [-3.777, 5.341, 3.147], [-5.036, 2.67, 3.147], [-1.259, 1.78, 3.147], [0.0, 6.231, 3.147], [-1.259, 5.341, 3.147], [-2.518, 2.67, 3.147], [-1.258, 4.449, 4.404], [0.0, 0.001, 4.405], [-2.518, 3.561, 4.405], [1.258, 4.451, 4.406], [-3.776, 0.889, 4.403], [0.0, 3.56, 4.406], [-1.258, 0.89, 4.405], [-3.777, 4.45, 4.404], [-5.036, 3.562, 4.404], [-5.035, 0.002, 4.405], [-6.294, 0.89, 4.405], [-2.517, 0.001, 4.405], [-1.259, 5.355, 5.661], [-3.776, 1.794, 5.661], [-3.776, 5.352, 5.662], [1.259, 5.354, 5.663], [-1.259, 1.794, 5.663], [0.001, 2.657, 5.664], [-0.0, 6.22, 5.664], [-5.034, 6.217, 5.662], [-6.294, 1.793, 5.664], [-2.518, 2.659, 5.664], [-2.519, 6.219, 5.663], [-5.035, 2.658, 5.662], [-1.259, 4.424, 6.86], [-3.778, 0.867, 6.861], [0.001, 3.59, 6.861], [-2.52, 0.03, 6.862], [-3.776, 4.424, 6.862], [-1.259, 0.862, 6.859], [-6.294, 0.86, 6.86], [1.261, 4.423, 6.86], [-0.0, 0.026, 6.861], [-2.517, 3.588, 6.864], [-5.034, 0.027, 6.862], [-5.034, 3.588, 6.862], [-3.779, 1.377, 8.102], [-1.262, 4.929, 8.103], [-3.78, 4.933, 8.103], [1.261, 4.933, 8.101], [0.002, 3.084, 8.104], [-1.261, 1.373, 8.099], [0.0, 6.644, 8.105], [-6.298, 1.371, 8.102], [-5.036, 6.642, 8.104], [-2.511, 6.644, 8.106], [-2.513, 3.084, 8.109], [-5.031, 3.089, 8.108], [-1.494, 0.379, 11.707], [-2.619, 4.355, 11.705], [-5.408, 3.543, 11.715], [-6.256, 1.184, 11.717], [-1.773, 6.709, 11.715], [0.18, 5.137, 11.706], [-3.458, 1.976, 11.723], [-0.651, 2.75, 11.723], [-4.572, 5.921, 11.722], [-0.372, 7.108, 13.782], [-1.221, 4.738, 13.78], [-4.013, 3.945, 13.785], [-0.099, 0.782, 13.784], [1.58, 5.529, 13.784], [-3.173, 6.318, 13.787], [-2.055, 2.364, 13.777], [0.746, 3.155, 13.789], [-4.856, 1.571, 13.788], [-1.774, 6.716, 15.948], [-2.615, 4.342, 15.942], [-3.451, 1.968, 15.946], [-6.252, 1.174, 15.952], [-4.574, 5.923, 15.95], [-5.412, 3.551, 15.954], [-1.495, 0.383, 15.945], [0.181, 5.13, 15.946], [-0.658, 2.759, 15.944], [-3.176, 6.318, 18.143], [-4.016, 3.944, 18.146], [-4.852, 1.57, 18.15], [-0.095, 0.782, 18.145], [1.581, 5.528, 18.146], [0.744, 3.153, 18.147], [-0.376, 7.109, 18.142], [-1.216, 4.737, 18.141], [-2.055, 2.362, 18.137]]}}], "notes_on_the_results": {"notes": ["the relaxation of cells 1, 2 and 3 stopped before it had settled, so those values aren't a fully relaxed interface's"]}, "run_times": ["structure search with the learned potential PET-MAD, 3 runs (118 to 246 atoms): 719 to 1,794 s each on 16 vCPUs (AMD EPYC, Intel Xeon).", "r²SCAN relaxation in our DFT code, 3 runs (118 to 246 atoms): 450 to 1,177 s each on 16 vCPUs (AMD EPYC).", "r²SCAN single point in our DFT code, 3 runs (118 to 246 atoms): 224 to 1,370 s each on 16 vCPUs (AMD EPYC)."]}